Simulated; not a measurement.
{"formula": "Ga2S3", "space_group": "P6_1", "property": "point defect", "of": {"defect": "Sm on Ga's site", "site": ["Ga", "6a", 0.0055, 0.3316, 0]}, "method": {"name": "r²SCAN supercell at one k-point, searched from several starting structures in PBEsol, corrected for its size, and set against HSE06's band edges, with the 4f electrons of Sm held in the core, as many as Sm³⁺ has", "program": "VASP 6.6.1, with our DFT code for the band edges and the permittivity, and pydefect 0.10.1 for the correction", "known_error": "This sort of defect wasn't checked systematically, but donors' levels deeper than 0.1 eV were 0.4 eV from measured ones on average, and anion vacancies' 0.6 eV; any level at which the 4f shell of Sm gains or loses an electron is missing, and so is any charge that needs one, and localised holes were up to 0.8 eV too deep; formation energies were 0.5 eV off for Schottky and Frenkel pairs, nearly all in halides, and a like calculation of neutral oxygen vacancies was 0.8 eV off."}, "notes": ["The competing phases have Sm only as trivalent, so a real phase with another valence could raise the defect's least cost.", "The remaining notes are on the crystal's structure and ground state.", "The gap in r²SCAN is typically 20 to 30% too narrow, by our tests."], "caution": "Some of these results are doubtful; see the notes after them.", "structure": {"cell": {"a": 6.477, "c": 18.14}, "sites": [["Ga", "6a", 0.0055, 0.3316, 0], ["Ga", "6a", 0.0183, 0.364, 0.6636], ["S", "6a", 0.0014, 0.3457, 0.872], ["S", "6a", 0.0149, 0.3337, 0.5363], ["S", "6a", 0.0138, 0.6744, 0.7113]], "relaxed_in": "r²SCAN", "starting_structure": "a calculated one from the Materials Cloud three-dimensional crystals database, as copied in the data set Massive Atomic Diversity"}, "values": {"host_band_gap_eV": 2.93, "stable_charges": [1, 0, -2], "transition_levels": [{"charges": "+1/0", "above_valence_band_eV": 0.32, "below_conduction_band_eV": 2.6, "kind": "hole localised at the defect"}, {"charges": "0/-2", "above_valence_band_eV": 2.88, "below_conduction_band_eV": 0.05}], "formation_energy_with_fermi_level_at_valence_band_top_eV": {"+1": 1.17, "0": 1.5, "-1": 4.64, "-2": 7.25}, "formation_energy_with_fermi_level_in_mid_gap_eV": 1.5, "growth_for_these_energies": {"favours_the_defect": "most", "chemical_potentials_from_elements_at_0_K_eV": {"Sm": -5.97, "Ga": -1.93}, "in_equilibrium_with": ["solid Sm₃GaS₆ (structure by analogy)"]}, "unpaired_electrons_outside_4f_shells": {"+1": 1, "0": 0, "-2": 0}, "capture_of_a_carrier": {"charge_before": 1, "captures": "electron", "zero_phonon_line_eV": 2.6, "relaxation_energy_eV": 0.66, "mean_phonon_energy_meV": 31, "huang_rhys_factor": 21.4, "classical_barrier_to_nonradiative_capture_eV": 1.43, "emission_peak_if_radiative_eV": 1.94, "emission_width_at_300_K_eV": 0.46}}, "ground_state": {"method": "r²SCAN", "program": "our DFT code", "energy_above_hull_meV_per_atom": 0, "magnetic_order": "none"}, "notes_on_the_results": {"notes": ["Charges from +2 to −2 were calculated, in a supercell of 90 atoms whose images lie 11.2 Å apart. There, at one mean-value k-point, away from Γ, VASP relaxed 20 defect structures with PBEsol, and then, with r²SCAN, the best at each charge that the defect held. A relaxation stops, often at its first step in the second functional, once it is predicted to gain under 4 meV more in the first or 8 meV in the second, and that gain is counted. One that runs out of steps may have up to 50 meV left. The size correction (after Kumagai and Oba) uses a static permittivity of 8.5 to 10.9 by axis. Of two sites it is on the one that is lowest at a charge of 0, by 0.05 eV in PBEsol. Its other charges were started only there, and on another site its levels may differ.", "Aligned by the mean electrostatic potential, HSE06's valence-band top lies 0.42 eV below r²SCAN's, and its conduction-band bottom 0.20 eV above r²SCAN's, whose gap is 2.31 eV with the supercell's settings. Unless it is said below, a deep level stays put while those edges move, so its depth changes by that edge's shift.", "At the level (+1/0) the hole is localised on a pair of S that were 3.73 Å apart. Its energy is taken from the orbital that it empties, in the distorted cell with that orbital filled, since r²SCAN would spread it out, and moves with the valence-band top from r²SCAN to HSE06. The level (0/−2) takes more than one electron at once (negative U), and there the charge −1 lies 0.27 eV higher.", "At a charge of 0, it has 5 S at 2.57 to 3.00 Å, where Ga had 4 S at 2.20 to 2.33 Å, and lies 0.4 Å off the site. At a charge of −2, it has 5 S at 2.60 to 2.85 Å, where Ga had 4 S at 2.20 to 2.33 Å, and lies 0.5 Å off the site, and one S atom has moved 1.3 Å towards the defect's site. At a charge of +1 the defect has the localised hole. It is shared by two S, which close from 3.73 to 2.96 Å and hold 44% and 34% of its orbital.", "At a charge of +1 the defect can capture an electron from the conduction-band bottom, which frees 2.60 eV. The atoms then move, by 5.1 amu^½ Å in mass-weighted distance, and give 0.66 eV to phonons, so the emission peaks at 1.94 eV. Of that relaxation, 0.08 eV is the correction for the cell's size, mostly for the ions' polarisation beyond it. The motion and its forces are only those within the cell. By the forces that set off that motion, the phonons' mean energy is 31 meV, and so the Huang–Rhys factor is 21. That makes the band 0.34 eV wide at half its height in the cold, and 0.46 eV at 300 K. The two states' parabolas cross 1.4 eV up, which is the classical barrier to capture without light. Any error in HSE06's gap passes into these energies. Stiff modes rule the phonons' mean energy, so the Huang–Rhys factor is a lower bound. This isn't the light of a transition within Sm's own d or f shells, which wasn't calculated. In our tests in GaN, this method's emission peaks were 0.15 to 0.9 eV too low.", "The 4f electrons of Sm are held in the core, so any band edge, level or trapping that they would bring is left out. That near the conduction-band bottom, and at so high a charge, (0/−2) may not lie in the gap at all, given the error of the correction for the cell's size.", "With the Fermi level at the valence-band top, the formation energy is 2.29 eV at a charge of +2. By these runs that charge is never stable, and in a larger cell the defect may not keep it.", "The level (0/−2) lies inside r²SCAN's own conduction band, and would leave the gap if it moved with that edge to HSE06's. An electron that might trap itself beside it wasn't sought. Only the nearest neighbours are listed, so longer bonds may be left out. HSE06 often makes so wide a gap too narrow, by a few tenths of an eV or, in the widest, by over 2 eV, so levels may lie further from one edge or both than is given, and one just inside the true gap may be missed. The edges' error also passes into the formation energies of charged states, and of those with a shallow or localised carrier."]}, "run_times": {"this_property": ["Our DFT code, r²SCAN single point (30 atoms, 32 k-points): 25 s on 4 vCPUs (AMD EPYC).", "Our DFT code, HSE06 single point with band energies (30 atoms, 32 k-points, bands at 2 k-points): 3.2 min on 32 vCPUs (AMD EPYC).", "Our DFT code, r²SCAN single point with band energies (30 atoms, 50 k-points, bands at 4 k-points): 13 s on 16 vCPUs (AMD EPYC).", "Our DFT code, r²SCAN DFPT Γ-point phonons, permittivity and Born charges with their ground state (30 atoms, 50 k-points, further k-points of its own for the field's response): 4.8 min on 16 vCPUs (AMD EPYC).", "pydefect, finite-size charge corrections, 24 runs: 2 to 4 s each on 4 vCPUs (Intel Xeon), summing to 56 s.", "Its runs, timed or not, include those on the perfect crystal, and any on an element, but not those behind its hull of competing phases."]}}